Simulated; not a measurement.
{"material": "Ni₂In with Zn on 2 of 16 Ni sites and Sb on 2 of 8 In sites", "family": "alloyed compounds of solder joints and wire bonds", "design": {"compound": "Ni2In", "pad_additive": "Zn", "pad_percent": 10, "solder_additive": "Sb", "solder_percent": 30}, "formula": "Ni7ZnIn3Sb", "started_from": "a measured structure of the plain compound (source paper unknown; Crystallography Open Database 7063465)", "space_group_of_that_start": "P6_3/mmc", "method": "r²SCAN, at 0 K, with the cell and atoms relaxed and without spin–orbit coupling", "check_against_measurements": {"summary": "For plain compounds the change of volume passed its check against diffraction, where differences between two missed by 1.6 percentage points (root mean square, 106 crystals), or 2.1 for those of Fe and Co (19). So did an additive's effect on it in alloys without Fe or Co, missing by 0.8 in 10 series. The heat was compared with calorimetry on 52 crystals, and on 11 additions, whose effects it missed by 3.7 kJ for each mole of atoms, against a bar of 2.5, and the energy above rivals is unchecked.", "properties": {"change of volume": {"bar": "missed, with an error in an additive's effect of 1.01 percentage points in alloys with Fe or Co, the only ones that missed, against a bar of 1 and 1.7 for predicting no change", "least_change_taken_as_resolved": "2.2 percentage points"}, "heat of reaction": {"bar": "missed, with an error in a change of 11 kJ for each mole of atoms, against a bar of 8 and 27 for predicting no change", "least_change_taken_as_resolved": "11.1 kJ/mol of atoms"}}}, "warnings": "The compound is in the lowest of the ordered structures that were tried, which isn't always the one that is known, and it may form only when hot or under pressure. Most measured compounds of Cu, Ni, Fe and Co give out more heat than is calculated, so a positive heat needn't mean that one doesn't form. The rivals are the elements and a list of binary compounds, calculated in the same way, with no solid solutions or ternary compounds. Phonons aren't tested.", "volume_change_on_forming_from_the_solid_elements_percent": -16.03, "heat_of_formation_kJ_per_mole_of_atoms": -8.64, "energy_above_its_rivals_kJ_per_mole_of_atoms": 10.28, "rivals_lowest_mixture_by_shares_of_the_atoms": {"Ni": 0.167, "NiIn": 0.5, "NiSb": 0.167, "NiZn": 0.167}, "largest_move_of_an_atom_on_relaxing_angstrom": 0.56, "largest_strain_of_the_cells_shape_percent": 6.0, "passes_the_test_of_stability": true, "test_of_stability": "On relaxing, no atom moves by over 0.6 Å and the cell's shape strains by at most 12%. The crystal also lies at most 5 kJ for each mole of atoms above its rivals, or, if the compound without additives already lies above its own rivals, at most 5 kJ more than that.", "volume_cubic_angstrom_per_atom": 13.888, "density_g_per_cm3": 9.39, "structure_before_relaxing": {"cell_angstrom": [[6.7604, 0.0, 0.0], [-1.3426, 6.6258, 0.0], [-2.7089, -3.3129, 7.4122]], "symbols": ["Ni", "Ni", "Ni", "Ni", "In", "In", "Ni", "Ni", "Ni", "Ni", "In", "In", "Zn", "Ni", "Ni", "Ni", "In", "In", "Zn", "Ni", "Ni", "Ni", "Sb", "Sb"], "fractional_positions": [[0.0, 0.0, 0.75], [0.25, 0.75, 0.75], [0.29167, 0.04167, 0.08333], [0.70833, 0.95833, 0.91667], [0.54167, 0.79167, 0.08333], [0.45833, 0.20833, 0.91667], [-0.0, -0.0, 0.25], [0.25, 0.75, 0.25], [0.29167, 0.04167, 0.58333], [0.70833, 0.95833, 0.41667], [0.54167, 0.79167, 0.58333], [0.45833, 0.20833, 0.41667], [0.5, 0.5, 0.75], [0.75, 0.25, 0.75], [0.79167, 0.54167, 0.08333], [0.20833, 0.45833, 0.91667], [0.04167, 0.29167, 0.08333], [0.95833, 0.70833, 0.91667], [0.5, 0.5, 0.25], [0.75, 0.25, 0.25], [0.79167, 0.54167, 0.58333], [0.20833, 0.45833, 0.41667], [0.04167, 0.29167, 0.58333], [0.95833, 0.70833, 0.41667]]}, "structure_after_relaxing": {"cell_angstrom": [[6.6166, -0.0204, 0.1161], [-1.347, 6.8353, -0.3023], [-2.4981, -3.7154, 7.4825]], "symbols": ["Ni", "Ni", "Ni", "Ni", "In", "In", "Ni", "Ni", "Ni", "Ni", "In", "In", "Zn", "Ni", "Ni", "Ni", "In", "In", "Zn", "Ni", "Ni", "Ni", "Sb", "Sb"], "fractional_positions": [[0.00396, -0.00465, 0.74586], [0.24592, 0.71994, 0.74668], [0.23216, 0.08729, 0.07686], [0.76784, 0.91271, 0.92314], [0.51436, 0.83714, 0.08395], [0.48564, 0.16286, 0.91605], [-0.00396, 0.00465, 0.25414], [0.25597, 0.75522, 0.28458], [0.28624, 0.08548, 0.59594], [0.71376, 0.91452, 0.40406], [0.53824, 0.80916, 0.59738], [0.46176, 0.19084, 0.40262], [0.52806, 0.5059, 0.764], [0.74403, 0.24478, 0.71542], [0.75508, 0.58863, 0.11651], [0.24492, 0.41137, 0.88349], [-0.01025, 0.3185, 0.04816], [1.01025, 0.6815, 0.95184], [0.47194, 0.4941, 0.236], [0.75408, 0.28006, 0.25332], [0.80347, 0.56943, 0.61677], [0.19653, 0.43057, 0.38323], [0.01389, 0.29055, 0.55995], [0.98611, 0.70945, 0.44005]]}, "additives_sites": "One ordered arrangement, the lowest that the learned potential PET-MAD found on relaxing candidates. It also gave the starting volume.", "run_times": ["search of arrangements with the learned potential PET-MAD (24 atoms): 62 s on 16 vCPUs (Intel Xeon).", "r²SCAN relaxation of the cell (24 atoms): 1,571 s on 16 vCPUs (AMD EPYC).", "r²SCAN relaxation of the cell (24 atoms): 385 s on 60 vCPUs (AMD EPYC).", "r²SCAN bands in the DFT code (24 atoms): 36 s on 60 vCPUs (AMD EPYC)."]}